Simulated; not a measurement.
{"formula": "NpHCl6", "space_group": "P-1", "property": "relaxed structure and formation energy", "method": {"name": "r²SCAN+rVV10", "program": "dft", "known_error": "On molecular and organic crystals with hydrogen in our tests, none with a Hubbard U, it put 14 formation energies 0.1 eV per atom below their measured enthalpies, and made volumes 5% too small, on average."}, "notes": ["A learned potential took the relaxation's first steps, and DFT finished it. No distortion of lower symmetry was looked for, except any that an order of spins or orbitals brings, so the crystal may be unstable against one.", "The values with spin–orbit coupling rest on a further run, with no atom moved and the spins started along c. All the others leave it out. With Pa to Cm we haven't tested the coupling's effect on the formation energy against measurement, and it can differ much between functionals and between programs.", "The hull is built from a list of measured and predicted phases of these elements, in the same method. Most of those were relaxed by a learned potential and then loosely by DFT, which in a few left the potential's cell as it was.", "In our tests the cohesive energies of Th to Cm missed by up to 1 eV per atom.", "A label such as Cl1 counts that element's sites, in the structure's order.", "The formation energy is relative to α-Np, H₂ molecules and Cl₂ molecules.", "Our list of phases has no other structure of this formula, so none was compared.", "A partly filled 5f shell has several states in r²SCAN, and a calculation can end in one that is up to 0.1 eV per atom above the lowest, with another gap and another ranking of the magnetic orders.", "The moments on neptunium are the spins alone, without the orbital moment, which opposes the spin and is usually as large or larger. The real moments on neptunium, and their order, may be quite different, or they may vanish.", "Neptunium has no stable isotope, so this crystal is radioactive.", "Its gap is called direct or indirect in the zone of the magnetic cell, which is twice as large as the crystal's primitive cell and folds its bands. r²SCAN puts the filled 5f levels of neptunium too high and the empty ones too low, so the real gap may be much wider than r²SCAN's, as it was by 1.5 to 2 eV in our tests of three dioxides.", "With spin–orbit coupling a gap in r²SCAN+rVV10 is usually too narrow, so it needn't be nearer the real one than the gap without.", "r²SCAN+rVV10 can choose the wrong magnetic order, or give one to a crystal that really has none."], "caution": "Some of these results are doubtful; see the notes after them.", "values": {"formation_energy_eV_per_atom": -1.523, "energy_above_hull_meV_per_atom": 34, "cohesive_energy_eV_per_atom": 3.41, "band_gap_eV": 1.29, "gap_is_direct": false, "least_direct_gap_eV": 1.32, "density_g_per_cm3": 3.59, "volume_Å3_per_atom": 26.08, "magnetic_order": "antiferromagnetic", "kind_of_order_is_decided_in_this_method": false, "net_moment_μB_per_formula_unit": 0.0, "formation_energy_with_spin_orbit_eV_per_atom": -1.536, "band_gap_with_spin_orbit_eV": 1.17, "dimensions_of_bonding": 1, "is_polar": false, "nearest_neighbours_Å": {"H–Cl": 1.56, "Np–Cl": 2.46}, "neighbours": {"Np": "6 Cl (4 at 2.46 and 2 at 2.68 Å) [NpCl₆ octahedron]", "H": "2 Cl at 1.56 Å (180° apart)", "Cl1": "1 Np at 2.46 Å", "Cl2": "1 Np at 2.46 Å", "Cl3": "1 H at 1.56 Å and 1 Np at 2.68 Å"}, "lowest_mixture_of_other_formulas": [{"formula": "NpCl6", "space_group": "P-3m1", "share_of_atoms": 0.438, "formation_energy_eV_per_atom": -1.637, "structure_is_by_analogy": true}, {"formula": "NpCl4", "space_group": "I4_1/a", "share_of_atoms": 0.312, "formation_energy_eV_per_atom": -2.186, "structure_is_by_analogy": true}, {"formula": "HCl", "space_group": "Cmc2_1", "share_of_atoms": 0.25, "formation_energy_eV_per_atom": -0.632, "structure_is_from": "the Materials Project"}], "energy_above_that_mixture_meV_per_atom": 34}, "structure": {"cell": {"a": 6.383, "b": 6.273, "c": 6.807, "alpha": 88.87, "beta": 117.25, "gamma": 117.43}, "sites": [["Np", "1a", 0, 0, 0], ["H", "1e", 0.5, 0.5, 0], ["Cl", "2i", 0.1358, 0.8942, 0.749], ["Cl", "2i", 0.1808, 0.7736, 0.2622], ["Cl", "2i", 0.4881, 0.4192, 0.2146]], "relaxed_in": "r²SCAN+rVV10", "before_relaxation": {"source": "a calculated one from the Alexandria database", "space_group": "P-1", "cell": {"a": 6.846, "b": 6.913, "c": 7.406, "alpha": 96.46, "beta": 110.45, "gamma": 119.6}, "sites": [["Np", "1a", 0, 0, 0], ["H", "1e", 0.5, 0.5, 0], ["Cl", "2i", 0.0979, 0.8668, 0.7408], ["Cl", "2i", 0.1764, 0.8282, 0.2248], ["Cl", "2i", 0.4619, 0.4143, 0.1789]]}}, "notes_on_the_results": {"notes": ["The crystal's relaxation moved far from the starting structure.", "The strongest bonds, judged by their lengths, form chains, and the shortest contact between those is Cl–Cl at 3.57 Å.", "The NpCl₄ in the mixture lies 5 meV per atom below a measured form, which is in space group I4_1/amd (COD 4031207).", "The magnetic order is undecided, since the lowest states are too close to rank with confidence.", "The gap depends on the order: in r²SCAN+rVV10 and on the same k-points, another state, with a net moment of 2.0 μB per formula unit, has a gap that is 0.08 eV narrower."]}, "run_times": {"relaxation_and_ground_state": ["The learned potential PET-OMat, first guess at the structure, which DFT may not use (8 atoms): 8 s on 4 vCPUs (AMD EPYC).", "r²SCAN+rVV10 single point, 21 runs (spin-polarised): from 10 s (16 atoms, 24 k-points, light settings) to 3.0 min (32 atoms, 15 k-points, light settings) on 16 vCPUs, summing to 25 min.", "r²SCAN+rVV10 single point, 7 runs (8 atoms, light settings): from 20 s (48 k-points) to 46 s (60 k-points, spin-polarised) on 4 vCPUs (Intel Xeon), summing to 4.6 min.", "r²SCAN+rVV10 relaxation, 5 runs (spin-polarised): from 62 s (8 atoms, 48 k-points, 3 steps) to 4.8 min (8 atoms, 48 k-points, 17 steps) on 16 vCPUs (Intel Xeon), summing to 11 min.", "r²SCAN+rVV10 relaxation (16 atoms, 108 k-points, spin-polarised, 2 steps): 2.6 min on 32 vCPUs (Intel Xeon).", "r²SCAN+rVV10 single point with band energies, 3 runs (16 atoms, spin-polarised): from 46 s (18 k-points, bands at 13 k-points) to 1.9 min (108 k-points, bands at 108 k-points) on 16 vCPUs (Intel Xeon), summing to 4.3 min.", "r²SCAN+rVV10+SOC single point with band energies, 2 runs (16 atoms, 18 k-points): 3.7 min (bands at 13 k-points) and 15 min (with a search for the band edges over many further k-points) on 16 vCPUs (Intel Xeon).", "Together these used 17 vCPU-hours."]}}